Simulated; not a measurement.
{"formula": "C6H8N2O3S", "space_group": "P2_1/c", "property": "refractive index and optical absorption", "method": {"name": "r²SCAN+rVV10 by independent particles, moved to HSE06's gap, without excitons, local fields, phonons or spin–orbit coupling", "program": "dft", "known_error": "In our tests on three crystals of molecules or rare-gas atoms the refractive index was 6 to 9% too high, partly because their relaxed cells are denser than the measured ones."}, "notes": ["Local fields, which are strong in a molecule or a molecular ion, would lower the index most along its bonds, and can halve the birefringence, though they hardly changed a carbonate's.", "The onsets rest on HSE06's gap, which is too narrow in such crystals, and leave out excitons, which lower a real edge and so take back much of that error, or reverse it. In our two tests, that gap lay 0.3 and 0.4 eV above the measured edge of absorption.", "Coordinates of k are in the reciprocal axes of the conventional cell.", "The remaining notes are on the crystal's structure and ground state.", "In a crystal of molecules, the gap in r²SCAN+rVV10 was typically 35 to 45% narrower than by G₀W₀ in our tests."], "structure": {"cell": {"a": 5.355, "b": 8.466, "c": 16.184, "beta": 93.95}, "sites": [["C", "4e", 0.0477, 0.1824, 0.401], ["C", "4e", 0.0991, 0.675, 0.4564], ["C", "4e", 0.1199, 0.2354, 0.5459], ["C", "4e", 0.1732, 0.7278, 0.6036], ["C", "4e", 0.1928, 0.1636, 0.4743], ["C", "4e", 0.2423, 0.6575, 0.5298], ["H", "4e", 0.0101, 0.0112, 0.3088], ["H", "4e", 0.1604, 0.6209, 0.4005], ["H", "4e", 0.1336, 0.1865, 0.2776], ["H", "4e", 0.2624, 0.7474, 0.7291], ["H", "4e", 0.3021, 0.0572, 0.3373], ["H", "4e", 0.3614, 0.0929, 0.4753], ["H", "4e", 0.4135, 0.5891, 0.5323], ["H", "4e", 0.4223, 0.6096, 0.6793], ["O", "4e", 0.1304, 0.1724, 0.703], ["O", "4e", 0.4231, 0.1323, 0.1598], ["O", "4e", 0.4825, 0.0893, 0.6259], ["N", "4e", 0.1263, 0.1062, 0.3263], ["N", "4e", 0.3258, 0.7125, 0.6747], ["S", "4e", 0.306, 0.216, 0.6391]], "relaxed_in": "r²SCAN+rVV10", "starting_structure": "a measured one from the Crystallography Open Database"}, "values": {"refractive_index_at_long_wavelengths": 1.77, "electronic_permittivity": 3.12, "refractive_index_at_589_nm": 1.81, "refractive_index_at_589_nm_by_polarisation": {"along b": 1.68, "at 28° from a": 1.74, "at 32° from c": 2.0}, "birefringence_at_long_wavelengths": 0.271, "birefringence_at_589_nm": 0.319, "abbe_number": 22, "onset_of_direct_absorption_at_1_per_μm_eV": 4.43, "onset_above_band_gap_eV": 0.02, "onset_of_direct_absorption_at_10_per_μm_eV": 4.7, "direct_absorption_at_589_nm_per_μm": 0, "efficiency_of_an_ideal_solar_cell_0.5_μm_thick_by_direct_absorption_percent": 0.0}, "ground_state": {"method": "r²SCAN+rVV10", "program": "dft", "energy_above_hull_meV_per_atom": 170, "magnetic_order": "none"}, "notes_on_the_results": {"notes": ["Every transition is moved up by 0.81 eV, which makes the least direct gap 4.43 eV, as in HSE06. The band gap in HSE06 is 4.40 eV, and without phonons nothing is absorbed between the two.", "The transition across r²SCAN+rVV10's least direct gap, at the zone-boundary point k = (0.5, 0, 0), is weak: its Kane energy 2|p|²/m is 0.70 eV, as a mean over polarisations. Several states lie at each end, and the Kane energy is summed over those at one end. The first transition at that point whose mean Kane energy is 1 eV or more lies 0.29 eV higher.", "Some polarisation reaches 1 per μm at 4.43 eV, and at 4.62 eV all of them do, a spread of 0.19 eV. The first polarisation lies at 34° from c and the last at 21° from a, 73° apart.", "Up to 11 eV, the mean ε₂, smoothed by 0.1 eV, has peaks of 4.9 at 4.9 eV, 2.7 at 6.2 eV and 0.94 at 8.5 eV."]}, "run_times": {"this_property": ["HSE06 single point with band energies (80 atoms, 8 k-points, bands at 5 k-points): 32 s on 32 vCPUs (Intel Xeon).", "r²SCAN+rVV10 single point with independent-particle optics (80 atoms, 24 k-points, 316 bands, k·p interpolation between the k-points): 78 s on 16 vCPUs (Intel Xeon).", "r²SCAN+rVV10 single point with independent-particle optics (80 atoms, 24 k-points, 1 k-point for the optics, 117 empty bands): 22 s on 16 vCPUs (AMD EPYC).", "Together these used 44 vCPU-minutes."]}}